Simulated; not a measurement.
{"material": "LaOs₂ on InGaAs₂(110)", "family": "metallic compounds on III–V and II–VI semiconductors", "design": {"semiconductor": "InGaAs2", "face": "(110)", "contact": "LaOs2"}, "name": "LaOs₂ on InGaAs₂(110)", "semiconductor": "InGaAs2", "semiconductor_face": "(110)", "contact": "LaOs2", "contact_structure": "relaxed from COD 1537874", "contact_space_group": "Fd-3m", "spin": "none, so any magnetic order is left out", "terminating_element": null, "segregated_element": null, "method": "Periodic cells of alternating semiconductor and contact, each with two interfaces and its own orientation of the contact, which takes the strain. The learned potential PET-MAD chose each cell's endings and arrangement. Our DFT code then relaxed all but the semiconductor's middle in r²SCAN (PAW, 480 eV). A barrier joins r²SCAN's Fermi level to the bulk's HSE06 band edges through the electrostatic potential in that middle, with spin–orbit coupling in the valence edge. It and the interface energy are means of the cell's two interfaces. The interface energy is against the bulk semiconductor and the strained contact, whose strain energy is the learned potential's, at the chemical potentials given, which are in the middle of any range that is left free, and against the pure element for any added atoms. That with no reservoir has each cell at the potentials that favour it least, of those that the two crystals allow with the difference between the two mixed elements held as given. A relaxation has settled once its forces are under 0.12 eV/Å and the next step promises under 0.03 eV, or once they are under 0.35 eV/Å and two steps have gained under 0.03 eV.", "check_against_measurements": {"summary": "This method failed its comparison with measurements on such contacts. Against 47 published barriers of cleanly laid contacts on III–V crystals, nearly all pure metals and two on an antimony-covered face, it was 0.30 eV off (root mean square), and 0.19 eV too low on average. The difference between two contacts on one crystal was 0.22 eV off, which is worse than the 0.17 eV of predicting none, though the difference between two semiconductors under one metal did beat that. These compounds, the ordered alloys and interface energies are unchecked. So these values are this method's, and aren't known to be a real contact's.", "properties": {}}, "notes": ["arsenic's chemical potential is against its layers as r²SCAN relaxed them, which lie much further apart than in grey arsenic", "every interface is clean and at 0 K; the search lets the outer 3 to 4 Å of each crystal mix, which for a reactive metal can take up most or all of the contact, as that may be only 11 Å thick", "the search is short and can miss the lowest arrangement, and the barriers have no image lowering or band bending", "the k-mesh is shifted to leave out the zone's centre, so states at a band's very edge aren't sampled; a negative barrier means that the Fermi level lies in the band, and its size is rough", "VASP supplied the band edges' small steps from the k-mesh to the true extrema, and the spin–orbit shift", "the two mixed elements' chemical potentials differ as the energies of formation of InAs and GaAs do, or as nearly as the contact allows", "InGaAs₂ is an ordered crystal, which stands for the alloy with equal parts"], "caution": "Some of these results are doubtful; see the notes after them.", "electron_barrier_eV": -0.06, "hole_barrier_eV": 0.58, "hse06_band_gap_eV": 0.52, "interface_energy_J_per_m2": -1.16, "interface_energy_with_no_reservoir_J_per_m2": -1.04, "values_are": "means over the cells", "cells_without_a_result": 0, "barrier_standard_error_eV": 0.37, "barrier_standard_error_is": "from the difference between a cell's two interfaces", "chemical_potentials_against_the_elements_eV": {"In": -0.36, "Ga": -0.49, "As": -0.36, "La": -0.05, "Os": -0.02}, "cells": [{"contact_face": "(110)", "contact_strains_percent": [-6.1, -6.9], "area_angstrom2": 73.8, "formula": "As36Ga16In18La24Os35", "electron_barrier_eV": -0.06, "hole_barrier_eV": 0.58, "interface_energy_J_per_m2": -1.16, "rough_electron_barriers_at_the_semiconductors_upper_and_lower_faces_from_the_field_in_its_middle_eV": [-0.43, 0.32], "depth_of_the_deepest_atom_whose_bonding_differs_from_the_bulks_angstrom": 4.0, "k_mesh": [4, 4, 1], "largest_force_eV_per_angstrom": 0.106, "relaxation_settled": true, "thickest_mixed_layer_angstrom": 3.6, "contact_atoms": 59, "contact_atoms_over_3.6_angstrom_from_the_semiconductors": 34, "structure_from_the_learned_potential": {"lattice_angstrom": [[4.154, 5.92, 0.0], [-8.308, 5.92, 0.0], [1.661, -3.84, 40.394]], "species": ["La", "Os", "La", "La", "La", "Os", "Os", "Os", "Os", "Os", "Os", "Os", "Os", "Os", "Os", "La", "Os", "La", "La", "As", "As", "As", "Ga", "La", "As", "As", "La", "La", "In", "As", "In", "In", "Ga", "As", "Ga", "Ga", "As", "As", "As", "In", "As", "In", "As", "In", "Ga", "As", "Ga", "As", "Ga", "As", "As", "In", "As", "In", "As", "In", "Ga", "As", "Ga", "As", "Ga", "As", "As", "In", "As", "In", "As", "In", "Ga", "As", "Ga", "As", "Ga", "As", "As", "As", "As", "In", "In", "In", "Ga", "Ga", "Ga", "As", "As", "As", "La", "As", "In", "La", "La", "As", "In", "Os", "La", "In", "Os", "As", "La", "La", "Os", "Os", "Os", "Os", "Os", "Os", "La", "Os", "Os", "La", "La", "La", "Os", "Os", "Os", "Os", "Os", "Os", "Os", "La", "La", "La", "La", "Os", "Os", "Os", "Os", "Os", "Os"], "cartesian_positions_angstrom": [[-4.419, 8.589, -17.107], [-8.144, 5.521, -17.189], [-3.305, 5.632, -17.047], [-0.268, 5.615, -16.993], [0.669, 2.552, -16.975], [-1.869, 1.077, -16.969], [-6.0, 4.068, -17.052], [-3.93, 2.615, -16.958], [-5.891, 6.29, -15.867], [-1.905, 3.382, -15.652], [2.234, 4.794, -15.536], [-1.698, 8.079, -15.338], [-3.975, 7.167, -14.389], [-6.171, 8.233, -14.287], [-0.005, 3.959, -14.164], [-3.474, 10.772, -14.058], [-1.741, 5.692, -14.126], [1.249, 7.116, -13.831], [-4.26, 4.362, -13.562], [0.187, 1.845, -12.85], [2.144, 4.451, -12.903], [-2.091, 7.826, -12.886], [-1.231, 4.449, -11.949], [-5.073, 7.757, -11.596], [-6.323, 5.063, -11.068], [-2.858, 2.748, -11.084], [-0.172, 1.814, -9.698], [-1.247, 7.717, -10.065], [-3.785, 5.075, -9.86], [-0.449, 4.827, -9.498], [-3.817, 9.942, -9.092], [2.026, 5.149, -10.274], [-4.188, 5.95, -7.268], [2.097, 7.349, -7.393], [-0.03, 6.075, -7.138], [-4.093, 11.863, -7.133], [-6.216, 7.445, -7.502], [-2.147, 7.417, -7.299], [-4.154, 4.557, -5.193], [-2.077, 8.88, -5.193], [-4.154, 10.478, -5.193], [-6.231, 8.88, -5.193], [0.0, 4.557, -5.193], [-2.077, 2.96, -5.193], [-4.154, 5.92, -3.116], [-2.077, 7.283, -3.116], [-8.308, 5.92, -3.116], [-6.231, 7.283, -3.116], [0.0, 5.92, -3.116], [2.077, 7.283, -3.116], [-4.154, 4.557, -1.038], [-2.077, 8.88, -1.038], [-4.154, 10.478, -1.038], [-6.231, 8.88, -1.038], [0.0, 4.557, -1.038], [-2.077, 2.96, -1.038], [-4.154, 5.92, 1.038], [-2.077, 7.283, 1.038], [-8.308, 5.92, 1.038], [-6.231, 7.283, 1.038], [0.0, 5.92, 1.038], [2.077, 7.283, 1.038], [-4.154, 4.557, 3.116], [-2.077, 8.88, 3.116], [-4.154, 10.478, 3.116], [-6.231, 8.88, 3.116], [0.0, 4.557, 3.116], [-2.077, 2.96, 3.116], [-4.154, 5.92, 5.193], [-2.077, 7.283, 5.193], [-8.308, 5.92, 5.193], [-6.231, 7.283, 5.193], [0.0, 5.92, 5.193], [2.077, 7.283, 5.193], [-4.128, 4.5, 7.213], [0.006, 4.589, 7.321], [-4.207, 10.465, 7.307], [-2.126, 8.887, 7.193], [-2.014, 2.909, 7.307], [-6.282, 8.82, 7.329], [-3.842, 5.856, 9.214], [3.97, 5.962, 9.318], [0.017, 6.034, 9.353], [-2.054, 7.459, 9.389], [2.032, 7.466, 9.542], [-6.283, 7.311, 9.532], [-1.864, 10.212, 10.488], [-0.273, 5.061, 11.607], [-2.88, 4.202, 11.632], [-0.093, 2.015, 11.82], [-4.336, 7.395, 11.852], [-4.388, 10.674, 11.836], [-0.444, 7.956, 12.53], [-7.184, 5.798, 13.668], [1.82, 5.381, 14.028], [-4.664, 4.764, 14.053], [-2.526, 2.723, 14.331], [-6.167, 7.995, 14.192], [-1.671, 5.759, 14.425], [-3.271, 9.082, 14.539], [-0.298, 1.842, 14.818], [-4.372, 6.941, 15.746], [-0.268, 8.191, 15.735], [-4.377, 11.438, 16.065], [-0.135, 3.943, 16.133], [-2.443, 7.535, 17.275], [-5.872, 4.662, 17.307], [1.9, 4.719, 17.352], [-0.234, 6.255, 17.363], [-2.846, 4.557, 17.334], [-6.806, 7.683, 17.397], [-1.771, 1.703, 17.478], [-4.298, 9.204, 17.631], [-0.236, 8.368, 18.862], [-4.27, 11.374, 18.929], [-0.193, 3.941, 18.903], [-4.328, 6.886, 18.916], [-4.363, 4.664, 20.366], [-0.155, 1.786, 20.392], [-5.865, 9.166, 20.442], [-1.731, 6.173, 20.282], [1.387, 6.17, 20.379], [-2.784, 9.102, 20.398], [-2.28, 3.222, 20.349], [-6.442, 6.157, 20.383], [-4.367, 6.866, 21.844], [-0.145, 3.994, 21.807], [-0.175, 8.394, 21.845], [-4.338, 11.369, 21.88]]}, "structure_relaxed_in_r2scan": {"lattice_angstrom": [[4.154, 5.92, 0.0], [-8.308, 5.92, 0.0], [1.733, -3.894, 40.658]], "species": ["La", "Os", "La", "La", "La", "Os", "Os", "Os", "Os", "Os", "Os", "Os", "Os", "Os", "Os", "La", "Os", "La", "La", "As", "As", "As", "Ga", "La", "As", "As", "La", "La", "In", "As", "In", "In", "Ga", "As", "Ga", "Ga", "As", "As", "As", "In", "As", "In", "As", "In", "Ga", "As", "Ga", "As", "Ga", "As", "As", "In", "As", "In", "As", "In", "Ga", "As", "Ga", "As", "Ga", "As", "As", "In", "As", "In", "As", "In", "Ga", "As", "Ga", "As", "Ga", "As", "As", "As", "As", "In", "In", "In", "Ga", "Ga", "Ga", "As", "As", "As", "La", "As", "In", "La", "La", "As", "In", "Os", "La", "In", "Os", "As", "La", "La", "Os", "Os", "Os", "Os", "Os", "Os", "La", "Os", "Os", "La", "La", "La", "Os", "Os", "Os", "Os", "Os", "Os", "Os", "La", "La", "La", "La", "Os", "Os", "Os", "Os", "Os", "Os"], "cartesian_positions_angstrom": [[-4.521, 8.592, -17.174], [-8.318, 5.544, -17.198], [-3.459, 5.668, -17.103], [-0.351, 5.691, -17.052], [0.559, 2.573, -17.114], [-1.966, 1.142, -17.161], [-6.121, 4.152, -17.138], [-3.995, 2.691, -17.064], [-6.119, 6.286, -15.806], [-1.998, 3.46, -15.693], [2.231, 4.821, -15.553], [-1.768, 8.158, -15.457], [-4.085, 7.181, -14.384], [-6.287, 8.289, -14.402], [-0.114, 3.914, -14.196], [-3.53, 10.648, -13.973], [-1.801, 5.728, -14.163], [1.238, 7.17, -13.967], [-4.312, 4.372, -13.612], [0.169, 1.812, -12.802], [2.005, 4.483, -12.996], [-2.121, 7.884, -12.999], [-1.393, 4.543, -11.958], [-5.095, 7.766, -11.654], [-6.24, 5.084, -11.036], [-2.846, 2.691, -11.127], [-0.08, 1.952, -9.651], [-1.297, 7.838, -10.116], [-3.752, 5.014, -9.79], [-0.465, 4.934, -9.576], [-3.958, 9.985, -9.216], [1.975, 5.507, -10.36], [-4.181, 5.942, -7.268], [2.106, 7.343, -7.39], [-0.047, 6.133, -7.123], [-4.083, 11.806, -7.188], [-6.207, 7.427, -7.454], [-2.16, 7.442, -7.311], [-4.154, 4.557, -5.193], [-2.077, 8.88, -5.193], [-4.154, 10.478, -5.193], [-6.231, 8.88, -5.193], [0.0, 4.557, -5.193], [-2.077, 2.96, -5.193], [-4.154, 5.92, -3.116], [-2.077, 7.283, -3.116], [-8.308, 5.92, -3.116], [-6.231, 7.283, -3.116], [0.0, 5.92, -3.116], [2.077, 7.283, -3.116], [-4.154, 4.557, -1.038], [-2.077, 8.88, -1.038], [-4.154, 10.478, -1.038], [-6.231, 8.88, -1.038], [0.0, 4.557, -1.038], [-2.077, 2.96, -1.038], [-4.154, 5.92, 1.038], [-2.077, 7.283, 1.038], [-8.308, 5.92, 1.038], [-6.231, 7.283, 1.038], [0.0, 5.92, 1.038], [2.077, 7.283, 1.038], [-4.154, 4.557, 3.116], [-2.077, 8.88, 3.116], [-4.154, 10.478, 3.116], [-6.231, 8.88, 3.116], [0.0, 4.557, 3.116], [-2.077, 2.96, 3.116], [-4.154, 5.92, 5.193], [-2.077, 7.283, 5.193], [-8.308, 5.92, 5.193], [-6.231, 7.283, 5.193], [0.0, 5.92, 5.193], [2.077, 7.283, 5.193], [-4.105, 4.507, 7.189], [0.004, 4.595, 7.324], [-4.208, 10.446, 7.274], [-2.101, 8.9, 7.194], [-2.008, 2.9, 7.323], [-6.288, 8.813, 7.338], [-3.84, 5.875, 9.182], [3.969, 5.906, 9.316], [0.008, 6.049, 9.369], [-2.031, 7.496, 9.385], [2.047, 7.444, 9.544], [-6.329, 7.293, 9.522], [-1.799, 10.212, 10.601], [-0.22, 5.115, 11.645], [-2.793, 4.288, 11.687], [-0.062, 2.055, 11.84], [-4.332, 7.468, 11.723], [-4.465, 10.67, 11.834], [-0.249, 8.008, 12.523], [-7.234, 5.819, 13.638], [1.798, 5.3, 14.183], [-4.618, 4.873, 14.115], [-2.424, 2.794, 14.46], [-6.036, 7.904, 14.157], [-1.607, 5.883, 14.474], [-3.134, 9.055, 14.499], [-0.198, 1.898, 14.795], [-4.343, 6.994, 15.872], [-0.199, 8.216, 15.82], [-4.366, 11.317, 15.953], [-0.251, 3.986, 16.099], [-2.432, 7.557, 17.39], [-5.92, 4.672, 17.394], [1.822, 4.678, 17.546], [-0.255, 6.262, 17.474], [-2.852, 4.578, 17.435], [-6.865, 7.71, 17.42], [-1.766, 1.631, 17.503], [-4.345, 9.269, 17.552], [-0.256, 8.348, 18.943], [-4.316, 11.361, 19.042], [-0.231, 3.962, 19.018], [-4.363, 6.86, 18.945], [-4.399, 4.654, 20.44], [-0.185, 1.81, 20.546], [-5.907, 9.133, 20.521], [-1.788, 6.14, 20.447], [1.374, 6.178, 20.525], [-2.808, 9.1, 20.479], [-2.322, 3.204, 20.472], [-6.478, 6.159, 20.499], [-4.417, 6.854, 21.947], [-0.169, 4.001, 22.001], [-0.202, 8.334, 21.949], [-4.373, 11.361, 22.005]]}}], "notes_on_the_results": {"notes": ["at electron barriers under 0.17 eV the Fermi level is inside r²SCAN's own conduction band, whose electrons may hold the barrier up", "in its cell the two crystals have mixed, so the interface isn't abrupt: the barrier there is that of the mixed layer found, and not of the contact's own crystal and face, and the interface energy includes the heat of that reaction, as far as this thin cell and short search let it go", "the search could add or remove atoms at the chemical potentials given, as if from a reservoir, and the interface energy includes what that gained; had the two crystals been their only source, with pure elements left over or the alloy's proportions shifted, the same cells would give −1.04 J/m², or less if those elements reacted in turn", "the calculated gap is 0.2 to 0.4 eV narrower than the measured one"]}, "run_times": ["structure search with the learned potential PET-MAD (129 atoms): 776 s on 16 vCPUs (AMD EPYC).", "r²SCAN relaxation in our DFT code (129 atoms): 483 s on 16 vCPUs (Intel Xeon).", "r²SCAN single point in our DFT code (129 atoms): 317 s on 60 vCPUs (AMD EPYC)."]}